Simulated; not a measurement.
{"formula": "SrGe2O3S2", "space_group": "P2_1/c", "property": "refractive index and optical absorption", "method": {"name": "r²SCAN by independent particles, moved to HSE06's gap, without excitons, local fields, phonons or spin–orbit coupling", "program": "dft", "known_error": "In our tests on 54 crystals with direct gaps over 1.2 eV, it missed the refractive index measured below the gap by 3% on average, while Abbe numbers were about a quarter too high, and absorption near the edge was often only half the measured."}, "notes": ["The onsets share the error of HSE06's gap. In our tests on 150 semiconductors to which it gave 1 to 4 eV, HSE06 missed the measured gap by 0.3 eV on average, and was up to about 1 eV too narrow in ionic ones.", "The remaining notes are on the crystal's structure and ground state.", "The gap in r²SCAN is typically 20 to 30% too narrow, by our tests."], "structure": {"cell": {"a": 7.374, "b": 9.16, "c": 8.848, "beta": 95.02}, "sites": [["Sr", "4e", 0.1666, 0.0914, 0.2757], ["Ge", "4e", 0.3995, 0.7067, 0.4557], ["Ge", "4e", 0.4084, 0.078, 0.749], ["O", "4e", 0.4084, 0.6193, 0.8651], ["O", "4e", 0.4172, 0.2109, 0.8976], ["O", "4e", 0.4972, 0.0858, 0.1729], ["S", "4e", 0.1407, 0.643, 0.516], ["S", "4e", 0.1484, 0.0986, 0.6294]], "relaxed_in": "r²SCAN", "starting_structure": "a calculated one from the Open Quantum Materials Database"}, "values": {"refractive_index_at_long_wavelengths": 1.95, "electronic_permittivity": 3.8, "refractive_index_at_589_nm": 2.0, "refractive_index_at_589_nm_by_polarisation": {"along b": 1.94, "at 7° from c": 1.94, "nearly perpendicular to the bc plane": 2.12}, "birefringence_at_long_wavelengths": 0.161, "birefringence_at_589_nm": 0.178, "abbe_number": 27, "onset_of_direct_absorption_at_1_per_μm_eV": 3.99, "onset_above_band_gap_eV": 0.15, "onset_of_direct_absorption_at_10_per_μm_eV": 4.93, "direct_absorption_at_589_nm_per_μm": 0, "efficiency_of_an_ideal_solar_cell_0.5_μm_thick_by_direct_absorption_percent": 0.1}, "ground_state": {"method": "r²SCAN", "program": "dft", "energy_above_hull_meV_per_atom": 0, "magnetic_order": "none"}, "notes_on_the_results": {"notes": ["Every transition is moved up by 0.71 eV, which makes the least direct gap 3.87 eV, as in HSE06. The band gap in HSE06 is 3.84 eV, and without phonons nothing is absorbed between the two.", "The transition across r²SCAN's least direct gap, at Γ, is allowed: its Kane energy 2|p|²/m is 1.16 eV, as a mean over polarisations.", "Some polarisation reaches 1 per μm at 3.89 eV, and at 4.48 eV all of them do, a spread of 0.60 eV. The first polarisation lies along b and the last at 28° from a, 90° apart.", "Up to 11 eV, the mean ε₂, smoothed by 0.1 eV, has a peak of 5.8 at 7.9 eV."]}, "run_times": {"this_property": ["HSE06 single point with band energies (32 atoms, 12 k-points, bands at 7 k-points): 38 s on 16 vCPUs (AMD EPYC).", "r²SCAN single point with independent-particle optics (32 atoms, 36 k-points, 273 bands, k·p interpolation between the k-points): 52 s on 16 vCPUs (AMD EPYC).", "r²SCAN single point with independent-particle optics (32 atoms, 36 k-points, 1 k-point for the optics, 76 empty bands): 27 s on 16 vCPUs (AMD EPYC).", "Together these used 31 vCPU-minutes."]}}